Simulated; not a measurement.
{"material": "amorphous InGaZnO₄", "defect": "Sb in place of In", "method": "These results are calculated by density functional theory, in the hybrid HSE06 unless a key names another functional. The film is modelled by 6 periodic cells, with no surface, which were chosen from 8 for a low energy and a wide gap. First the learned potential PET-MAD-S 1.6 quenched them from the melt at about 60 K/ps, with springs to keep hot anions from pairing. r²SCAN then aged each by keeping whichever of over 100 local disturbances lowered it, and r²SCAN+rVV10 relaxed it to zero stress. Plain r²SCAN then relaxed its atoms once more. Each site is a random In atom of a cell. The film only relaxes about the defect, and isn't melted or annealed with it, so an impurity that was there during growth may be bonded otherwise. Our plane-wave PAW DFT code relaxed each charge at fixed volume and spin, first in r²SCAN (500 eV) from distorted starts and from the neighbouring charges' structures, and then in HSE06 (450 eV) from the best of those, at the k-point (¼, ¼, ¼), with Γ too for the band edges. Spin–orbit coupling and zero-point motion are left out. Charged cells have Kumagai and Oba's correction, and vertical levels that of Gake et al., both in our own code, with the film's dielectric constants from perturbation theory in r²SCAN, at Γ in one to three of its cells.", "known_error": "In our tests, mostly on vacancies, H and main-group guests in oxides and nitrides, a site's thermodynamic level in HSE06 moved by 0.05 eV in VASP at the same structures (root mean square), by 0.2 in a cell four times as large, and by 0.2 with 60% more starts, which moved a mean of six sites by 0.1. Most hardly moved, and a few by 1 eV or more. Those starts moved HSE06's vertical levels by 0.4 eV, and formation energies in both HSE06 and r²SCAN by 0.2, apart from two sites in Si₃N₄. Where we compared them, HSE06's gaps of such cells lay from about 1.5 eV under measured ones (SiO₂ and AlN) to about 1 over (Nb₂O₅), so whether a level near an edge is in a real film's gap isn't settled.", "check_against_measurements": "In HSE06, eleven vertical levels in amorphous oxides were 0.9 eV from measured absorption, photoemission and detrapping energies (root mean square), which misses our bar of 0.6, though an absorption also has the attraction that these leave out. The error in a change was 1.2 eV, against 2.1 for predicting none. HSE06's thermodynamic levels in two silicate glasses failed against redox potentials in melts: under 80% of pairs were in order, and changes were worse than predicting none. A melt compensates each charge and these cells don't, and the errors follow the defect's charge, by about 1 eV for each unit.", "definitions": "A level is the Fermi level at which two relaxed charges are equal in energy, whatever barrier lies between them. A vertical level keeps the atoms of its first charge, and has no attraction between electron and hole. Each method's edges are its own highest filled and lowest empty levels of the same cell with nothing added. They can be tail states, and they and the film's own traps can lie on the miscoordinated atoms that a fast quench leaves. U is the level at which a charge gains an electron less that at which it loses one. It is given only at sites where every carrier is on or beside the defect, and the spin on the Sb changes in both steps with no bond between anions made or broken, so its mean needn't be the difference of the mean levels. A carrier counts as spread if under about half of it lies in a sphere of 15 atoms' volume. So small a cell can't hold a shallow, hydrogen-like state. A state with no unpaired electron is spin-restricted. Each method has its own state of each charge, which is the lowest that it found, except that one with a spread carrier has to be 0.7 eV lower to count, and one with a carrier trapped elsewhere 0.5 eV. Charges that weren't tried can be lower, as the film itself can trap further carriers. A bond is any contact within 0.45 Å of the covalent radii's sum that no third atom bridges at over 80°. Formation energies have the Fermi level at the method's own valence edge, and exchange atoms with rhombohedral Sb and tetragonal In. They leave out what the glass itself gained, where undoing the defect shows a gain. If the Sb held all the change, its formal valence would be the charge plus 3. An atom's spin or share is that in its Voronoi cell.", "charges_tried": ["+2", "+1", "0", "−1"], "site": "6 of 6", "place_angstrom": [0.74, 5.44, 10.12], "bonds_of_the_In_that_was_there_in_r2scan": "O at 2.10, O at 2.13, O at 2.17, O at 2.19, O at 2.19, O at 2.28 Å", "the_host_cells_atoms_by_number_of_bonds_in_r2scan": {"Ga": {"4": 10, "5": 4, "6": 1}, "In": {"5": 8, "6": 7}, "O": {"3": 29, "4": 31}, "Zn": {"3": 1, "4": 10, "5": 4}}, "structure_before_relaxing_made_from_the_r2scan_host": {"lattice_angstrom": [[10.852, 0.009, 0.116], [0.005, 11.096, 0.023], [0.115, 0.02, 10.898]], "positions_angstrom": {"Ga1": [1.98, 8.16, 0.97], "Ga2": [5.51, 4.21, 3.62], "Ga3": [10.78, 1.68, 2.45], "Ga4": [3.16, 4.22, 8.77], "Ga5": [2.85, 0.72, 4.8], "Ga6": [7.01, 8.14, 6.9], "Ga7": [9.15, 3.21, 10.74], "Ga8": [-0.01, 5.17, 2.72], "Ga9": [3.76, 7.09, 9.47], "Ga10": [5.55, 5.18, 7.57], "Ga11": [4.86, 7.73, 2.02], "Ga12": [4.9, 6.99, 5.09], "Ga13": [1.64, 10.48, 9.37], "Ga14": [3.97, 1.52, 7.95], "Ga15": [0.06, 2.41, 5.04], "In16": [9.33, 0.13, 10.84], "In17": [3.83, 9.48, 6.91], "In18": [6.89, 8.58, 10.39], "In19": [1.81, 6.89, 6.87], "In20": [9.7, 8.4, 8.48], "In21": [9.42, 7.43, 0.89], "In22": [0.25, 2.29, 8.01], "In23": [10.63, 9.72, 3.07], "In24": [7.03, 9.74, 2.78], "In25": [8.84, 0.07, 5.67], "In26": [7.78, 1.88, 2.81], "In27": [2.65, 11.22, 1.82], "In28": [6.36, 1.34, 10.68], "In29": [6.59, 5.05, 0.94], "O30": [7.24, 0.03, 4.24], "O31": [2.4, 2.44, 8.46], "O32": [6.36, 2.83, 1.26], "O33": [9.89, 6.07, 4.13], "O34": [5.69, 9.21, 1.35], "O35": [6.45, 10.56, 9.72], "O36": [4.61, 5.48, 9.2], "O37": [4.25, 0.77, 0.54], "O38": [7.52, 0.29, 1.38], "O39": [4.84, 8.38, 10.06], "O40": [3.23, 7.75, 5.34], "O41": [2.32, 6.85, 10.66], "O42": [8.4, 1.73, 9.76], "O43": [2.53, 4.11, 10.57], "O44": [-0.14, 0.96, 6.41], "O45": [4.26, 1.05, 6.19], "O46": [8.71, 8.5, 2.8], "O47": [10.74, 3.49, 9.83], "O48": [7.59, 7.55, 8.59], "O49": [2.96, 8.03, 8.11], "O50": [9.97, 6.67, 9.68], "O51": [7.92, 4.44, 10.33], "O52": [2.38, 10.36, 5.8], "O53": [7.41, 1.24, 6.77], "O54": [4.79, 6.08, 1.21], "O55": [9.07, 9.21, 10.45], "O56": [1.63, 5.49, 5.31], "O57": [1.62, 2.02, 1.53], "O58": [10.26, 9.62, 5.09], "O59": [10.41, 0.04, 1.59], "O60": [4.02, 0.57, 3.37], "O61": [1.85, 5.41, 2.53], "O62": [0.33, 8.14, 1.71], "O63": [2.05, 2.44, 4.96], "O64": [2.31, 9.88, 11.06], "O65": [9.35, 2.55, 1.52], "O66": [4.03, 3.65, 2.54], "O67": [5.84, 9.59, 6.77], "O68": [3.09, 8.12, 2.42], "O69": [3.36, 10.88, 8.65], "O70": [6.24, 2.58, 4.07], "O71": [5.53, 6.85, 6.8], "O72": [7.85, 7.39, 5.49], "O73": [10.42, 3.55, 6.54], "O74": [10.58, 7.14, 6.85], "O75": [5.79, 7.75, 3.66], "O76": [4.19, 3.95, 7.16], "O77": [1.3, 11.23, 3.43], "O78": [8.48, 9.68, 7.24], "O79": [10.24, 5.44, 1.14], "O80": [9.61, 1.44, 4.08], "O81": [7.25, 4.56, 7.67], "O82": [7.41, 6.98, 0.69], "O83": [0.5, 0.83, 9.68], "O84": [4.46, 5.23, 4.71], "O85": [0.61, 9.52, 8.22], "O86": [7.01, 5.08, 3.0], "O87": [1.76, 5.32, 8.25], "O88": [5.48, 2.07, 8.86], "O89": [0.21, 3.41, 3.37], "Zn90": [6.93, 10.81, 7.91], "Zn91": [4.45, 10.25, 10.31], "Zn92": [3.23, 5.01, 1.14], "Zn93": [7.74, 6.73, 3.68], "Zn94": [10.51, 5.32, 5.87], "Zn95": [1.59, 2.38, 10.54], "Zn96": [7.19, 2.69, 8.01], "Zn97": [9.67, 7.8, 5.23], "Zn98": [2.2, 3.36, 3.05], "Zn99": [2.99, 4.13, 5.66], "Zn100": [5.96, 1.13, 5.34], "Zn101": [0.63, 10.22, 6.4], "Zn102": [4.82, 1.91, 2.2], "Zn103": [8.26, 5.74, 8.96], "Zn104": [2.43, 6.71, 3.83], "Sb105": [0.74, 5.44, 10.12]}}, "gap_in_hse06_ev": 2.77, "gap_in_r2scan_ev": 1.54, "levels": [{"charges": "+2/+1", "above_valence_edge_in_hse06_ev": 2.85, "below_conduction_edge_in_hse06_ev": -0.08, "above_valence_edge_in_r2scan_ev": 1.82, "notes_on_hse06": ["Here it lies above the conduction edge, so charge +1 is at best metastable."]}, {"charges": "+1/0", "above_valence_edge_in_hse06_ev": 1.72, "below_conduction_edge_in_hse06_ev": 1.05, "above_valence_edge_in_r2scan_ev": 0.79}, {"charges": "0/−1", "above_valence_edge_in_hse06_ev": null, "below_conduction_edge_in_hse06_ev": null, "notes_on_hse06": ["Here there is no value, as a carrier is spread over the cell at charge −1."]}, {"charges": "+2/0", "above_valence_edge_in_hse06_ev": 2.28, "below_conduction_edge_in_hse06_ev": 0.49, "above_valence_edge_in_r2scan_ev": 1.31}], "vertical_levels": [{"from_charge": "+1", "to_charge": "+2", "above_valence_edge_in_hse06_ev": 1.02, "below_conduction_edge_in_hse06_ev": 1.75}, {"from_charge": "+1", "to_charge": "0", "above_valence_edge_in_hse06_ev": 2.99, "below_conduction_edge_in_hse06_ev": -0.22, "notes_on_hse06": ["Here it lies within the conduction band."]}, {"from_charge": "0", "to_charge": "+1", "above_valence_edge_in_hse06_ev": 0.51, "below_conduction_edge_in_hse06_ev": 2.25}], "u_by_charge_in_hse06_ev": {"+1": -1.13}, "states_in_hse06": [{"charge": "+2", "unpaired_electrons": 0, "lowest_of_the_charges_tried_at_fermi_levels": "below 2.28 eV", "formation_energy_in_r2scan_ev": -1.44, "correction_included_in_hse06_ev": 0.66, "bonds_of_the_added_Sb": "O at 1.93, O at 1.97, O at 1.98, O at 2.03, O at 2.04, O at 2.06 Å", "other_minima": [{"uncorrected_energy_over_this_in_hse06_ev": 0.18, "unpaired_electrons": 0}], "unpaired_electrons_tried_in_either_method": [0], "starts": {"HSE06": 2, "r²SCAN": 7}, "largest_force_ev_per_angstrom": 0.027, "relaxed_positions_of_atoms_that_moved_over_0.15_angstrom": {"O41": [2.17, 6.89, 10.6], "O43": [2.33, 4.28, 10.64], "O47": [10.74, 3.67, 9.83], "O50": [10.22, 6.7, 9.76], "O79": [10.49, 5.48, 1.08], "O84": [4.55, 5.16, 4.81], "O87": [1.63, 5.36, 8.39], "Zn103": [8.06, 5.7, 8.9]}}, {"charge": "+1", "unpaired_electrons": 1, "carriers": "on or beside the defect", "formation_energy_in_r2scan_ev": 0.38, "correction_included_in_hse06_ev": 0.14, "bonds_of_the_added_Sb": "O at 1.97, O at 2.00, O at 2.00, O at 2.23, O at 2.40, O at 2.41 Å", "atoms_with_most_spin": [{"atom": "Sb105", "spin": 0.3}, {"atom": "O79", "spin": 0.17, "from_the_added_atom_angstrom": 2.2, "bonds": "Ga at 1.83, In at 2.18, Sb at 2.23 Å"}, {"atom": "O43", "spin": 0.12, "from_the_added_atom_angstrom": 2.4, "bonds": "Zn at 1.92, Ga at 1.94, Zn at 1.96, Sb at 2.41 Å"}], "unpaired_electrons_tried_in_either_method": [1], "starts": {"HSE06": 2, "r²SCAN": 12}, "largest_force_ev_per_angstrom": 0.028, "relaxed_positions_of_atoms_that_moved_over_0.15_angstrom": {"Ga2": [5.86, 4.29, 4.01], "Ga3": [10.75, 1.81, 2.33], "Ga5": [2.91, 0.53, 4.74], "Ga6": [7.06, 8.44, 6.93], "Ga10": [5.47, 5.45, 7.27], "Ga12": [5.06, 7.2, 5.11], "In16": [9.04, 0.04, 11.04], "In17": [3.98, 9.35, 7.13], "In19": [1.87, 6.7, 6.73], "In26": [7.89, 1.73, 2.97], "In28": [6.16, 1.51, 10.72], "O31": [2.51, 2.5, 8.34], "O32": [5.96, 2.92, 1.32], "O35": [6.47, 10.67, 9.86], "O36": [4.56, 5.58, 9.06], "O37": [3.92, 0.93, 0.23], "O38": [7.31, 0.34, 1.52], "O39": [4.85, 8.51, 9.68], "O40": [3.25, 7.46, 5.2], "O42": [8.34, 1.63, 9.92], "O45": [4.26, 1.27, 6.05], "O47": [10.51, 3.66, 9.69], "O49": [2.78, 7.95, 8.03], "O51": [7.73, 4.32, 10.33], "O52": [2.6, 10.2, 5.87], "O53": [7.53, 1.34, 6.8], "O56": [1.67, 5.27, 5.24], "O61": [1.78, 5.33, 2.42], "O63": [1.99, 2.2, 4.82], "O66": [4.05, 3.8, 3.6], "O67": [5.9, 9.96, 6.82], "O70": [6.44, 2.55, 4.16], "O71": [5.4, 7.39, 6.94], "O72": [7.78, 7.67, 5.45], "O75": [5.76, 7.93, 3.59], "O76": [4.04, 4.24, 7.01], "O77": [1.55, 10.83, 3.39], "O80": [9.74, 1.33, 4.07], "O81": [7.12, 4.75, 7.66], "O82": [7.37, 6.87, 0.41], "O83": [0.77, 1.02, 9.74], "O84": [5.62, 5.47, 5.32], "O87": [1.6, 5.29, 8.35], "Zn90": [7.06, 11.05, 8.1], "Zn92": [3.05, 5.3, 0.92], "Zn95": [2.31, 2.1, 10.56], "Zn96": [7.01, 2.9, 7.8], "Zn99": [3.07, 3.8, 5.45], "Zn100": [6.04, 0.93, 5.47], "Zn101": [0.8, 10.17, 6.38], "Zn102": [4.88, 2.17, 2.74], "Zn103": [7.99, 5.79, 9.11], "Zn104": [2.41, 6.57, 3.74], "Sb105": [0.6, 5.33, 10.09]}}, {"charge": "0", "unpaired_electrons": 0, "carriers": "on or beside the defect", "lowest_of_the_charges_tried_at_fermi_levels": "above 2.28 eV", "formation_energy_in_r2scan_ev": 1.17, "bonds_of_the_added_Sb": "O at 1.95, O at 2.02, O at 2.06, O at 2.42, Zn at 3.04 Å", "other_minima": [{"uncorrected_energy_over_this_in_hse06_ev": 0.12, "unpaired_electrons": 0}], "unpaired_electrons_tried_in_either_method": [0, 2], "starts": {"HSE06": 3, "r²SCAN": 30}, "largest_force_ev_per_angstrom": 0.019, "relaxed_positions_of_atoms_that_moved_over_0.15_angstrom": {"Ga1": [1.89, 8.32, 0.81], "Ga2": [5.84, 4.27, 4.03], "Ga4": [3.33, 4.28, 8.83], "Ga5": [2.91, 0.52, 4.77], "Ga6": [7.07, 8.44, 6.88], "Ga7": [8.99, 3.24, 10.74], "Ga8": [-0.18, 5.07, 2.7], "Ga9": [3.79, 7.24, 9.34], "Ga10": [5.47, 5.42, 7.21], "Ga11": [4.75, 7.9, 2.04], "Ga12": [4.96, 7.24, 5.06], "Ga13": [1.49, 10.58, 9.28], "In17": [4.02, 9.44, 7.18], "In19": [1.86, 6.64, 6.82], "In26": [7.89, 1.77, 2.91], "In27": [2.86, 10.95, 1.88], "In28": [6.27, 1.49, 10.79], "In29": [6.43, 5.07, 1.07], "O31": [2.42, 2.45, 8.64], "O32": [6.09, 2.87, 1.46], "O34": [5.78, 9.16, 1.21], "O35": [6.49, 10.71, 9.81], "O36": [4.67, 5.71, 8.94], "O37": [4.07, 0.82, 0.38], "O39": [4.9, 8.63, 9.54], "O40": [3.13, 7.35, 5.08], "O41": [2.6, 6.96, 10.71], "O42": [8.29, 1.71, 9.9], "O43": [3.47, 3.94, 10.64], "O44": [-0.02, 0.85, 6.44], "O45": [4.24, 1.29, 6.1], "O46": [8.63, 8.41, 2.7], "O47": [10.36, 3.76, 9.59], "O48": [7.69, 7.62, 8.5], "O49": [2.83, 7.97, 7.97], "O50": [10.26, 6.74, 9.83], "O51": [7.57, 4.29, 10.37], "O52": [2.65, 10.14, 5.82], "O53": [7.55, 1.35, 6.79], "O54": [4.69, 6.14, 1.58], "O56": [1.71, 5.07, 5.45], "O60": [4.18, 0.5, 3.38], "O61": [1.73, 5.3, 2.41], "O63": [1.99, 2.17, 4.86], "O64": [2.18, 9.98, 10.89], "O66": [4.02, 3.74, 3.63], "O67": [5.93, 10.0, 6.77], "O68": [3.12, 8.74, 2.12], "O69": [3.26, 10.97, 8.56], "O70": [6.47, 2.56, 4.22], "O71": [5.39, 7.43, 6.85], "O72": [7.83, 7.62, 5.45], "O73": [10.42, 3.39, 6.55], "O74": [10.64, 6.98, 6.89], "O75": [5.7, 8.06, 3.64], "O77": [1.49, 10.97, 3.41], "O79": [9.81, 5.41, 1.27], "O80": [9.72, 1.33, 4.06], "O81": [7.11, 4.73, 7.62], "O82": [7.34, 6.84, 0.26], "O83": [0.24, 0.8, 9.6], "O84": [5.4, 5.45, 5.3], "O87": [1.75, 5.27, 8.48], "Zn90": [7.1, 11.06, 8.07], "Zn91": [4.44, 10.39, 10.14], "Zn92": [3.05, 5.36, 0.93], "Zn94": [10.5, 5.15, 5.93], "Zn95": [2.78, 2.18, 10.74], "Zn96": [7.0, 2.87, 7.89], "Zn99": [3.14, 3.64, 5.56], "Zn100": [6.04, 0.92, 5.48], "Zn101": [0.82, 10.13, 6.31], "Zn102": [4.9, 2.12, 2.77], "Zn103": [7.71, 5.8, 9.17], "Zn104": [2.38, 6.13, 3.92], "Sb105": [0.61, 5.28, 10.19]}}, {"charge": "−1", "unpaired_electrons": 1, "carriers": "some spread over the cell", "bonds_of_the_added_Sb": "O at 1.95, O at 2.02, O at 2.06, O at 2.42, Zn at 3.04 Å", "atoms_with_most_spin": [{"atom": "In22", "spin": 0.03, "from_the_added_atom_angstrom": 3.7, "bonds": "O at 2.10, O at 2.12, O at 2.16, O at 2.20, O at 2.24 Å"}], "other_minima": [{"uncorrected_energy_over_this_in_hse06_ev": 0.08, "unpaired_electrons": 1}], "unpaired_electrons_tried_in_either_method": [1], "starts": {"HSE06": 3, "r²SCAN": 30}, "largest_force_ev_per_angstrom": 0.017, "relaxed_positions_of_atoms_that_moved_over_0.15_angstrom": {"Ga1": [1.89, 8.31, 0.82], "Ga2": [5.84, 4.28, 4.03], "Ga3": [10.82, 1.72, 2.31], "Ga4": [3.34, 4.28, 8.83], "Ga5": [2.92, 0.52, 4.77], "Ga6": [7.08, 8.45, 6.88], "Ga7": [9.0, 3.24, 10.72], "Ga8": [-0.18, 5.07, 2.7], "Ga9": [3.8, 7.23, 9.34], "Ga10": [5.47, 5.43, 7.21], "Ga11": [4.75, 7.9, 2.04], "Ga12": [4.95, 7.25, 5.06], "Ga13": [1.5, 10.58, 9.28], "Ga15": [0.11, 2.27, 5.05], "In17": [4.03, 9.43, 7.2], "In19": [1.86, 6.64, 6.82], "In26": [7.89, 1.78, 2.91], "In27": [2.87, 10.95, 1.89], "In28": [6.28, 1.49, 10.79], "In29": [6.44, 5.06, 1.07], "O31": [2.43, 2.46, 8.64], "O32": [6.1, 2.88, 1.46], "O34": [5.76, 9.17, 1.2], "O35": [6.49, 10.71, 9.81], "O36": [4.69, 5.71, 8.95], "O37": [4.08, 0.82, 0.39], "O39": [4.9, 8.63, 9.53], "O40": [3.12, 7.36, 5.09], "O41": [2.61, 6.95, 10.72], "O42": [8.29, 1.72, 9.88], "O43": [3.47, 3.94, 10.65], "O44": [-0.01, 0.85, 6.43], "O45": [4.24, 1.3, 6.1], "O46": [8.62, 8.41, 2.69], "O47": [10.36, 3.76, 9.58], "O48": [7.7, 7.62, 8.49], "O49": [2.83, 7.96, 7.98], "O50": [10.26, 6.74, 9.83], "O51": [7.57, 4.29, 10.36], "O52": [2.66, 10.14, 5.83], "O53": [7.56, 1.36, 6.79], "O54": [4.7, 6.13, 1.58], "O56": [1.71, 5.07, 5.45], "O60": [4.19, 0.5, 3.39], "O61": [1.73, 5.3, 2.4], "O63": [2.0, 2.18, 4.86], "O64": [2.2, 9.97, 10.88], "O66": [4.03, 3.75, 3.64], "O67": [5.94, 10.0, 6.77], "O68": [3.12, 8.73, 2.13], "O70": [6.47, 2.57, 4.23], "O71": [5.39, 7.44, 6.85], "O72": [7.84, 7.61, 5.46], "O73": [10.42, 3.39, 6.54], "O74": [10.63, 6.97, 6.9], "O75": [5.71, 8.06, 3.64], "O77": [1.51, 10.96, 3.43], "O79": [9.8, 5.4, 1.27], "O80": [9.73, 1.33, 4.05], "O81": [7.12, 4.73, 7.61], "O82": [7.34, 6.83, 0.25], "O83": [0.26, 0.81, 9.61], "O84": [5.41, 5.46, 5.3], "O87": [1.76, 5.27, 8.49], "Zn90": [7.11, 11.06, 8.07], "Zn91": [4.44, 10.38, 10.16], "Zn92": [3.06, 5.35, 0.94], "Zn94": [10.5, 5.15, 5.93], "Zn95": [2.78, 2.17, 10.74], "Zn96": [7.03, 2.87, 7.9], "Zn99": [3.14, 3.64, 5.56], "Zn100": [6.04, 0.93, 5.49], "Zn101": [0.83, 10.12, 6.31], "Zn102": [4.9, 2.13, 2.78], "Zn103": [7.71, 5.8, 9.17], "Zn104": [2.37, 6.14, 3.92], "Sb105": [0.61, 5.27, 10.19]}}]}